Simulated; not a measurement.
{"formula": "Li6Ce4F19", "space_group": "I23", "property": "Bader charges", "method": {"name": "r²SCAN+U (U = 1 eV on Ce), with Bader's analysis of the density", "program": "our DFT code", "known_error": "In our tests on over 100 crystals, our DFT code's and VASP's mean charges of an element differed by 0.01 e in the median, and by about 0.3 e at most, in perchlorates, where our DFT code's match a calculation with all the electrons."}, "notes": ["A Bader charge is not an oxidation state: in a salt it's usually smaller, and in an alloy it also counts how the atoms share the space.", "Our own script averages the atoms' charges, and gives any maximum of the density on a bond between two like atoms of a non-metal or metalloid to those atoms.", "Electrons between the atoms, as in an electride, count as an atom's unless the density has a maximum there.", "The remaining notes are on the crystal's structure and ground state.", "r²SCAN+U can choose the wrong magnetic order, or give one to a crystal that really has none."], "caution": "The crystal's structure or ground state is in some doubt; see the notes after the results.", "values": {"mean_charges_e": {"Li": 0.91, "Ce": 2.51, "F": -0.82}, "mean_basin_volumes_Å3": {"Li": 2.9, "Ce": 15.5, "F": 12.7}}, "structure": {"cell": {"a": 8.63}, "sites": [["Li", "12e", 0.1632, 0.5, 0], ["Ce", "8c", 0.1719, 0.1719, 0.1719], ["F", "2a", 0, 0, 0], ["F", "12d", 0.3145, 0, 0], ["F", "24f", 0.0563, 0.2895, 0.6879]], "relaxed_in": "r²SCAN+U (U = 1 eV on Ce)", "starting_structure": "a calculated one from the Alexandria database"}, "ground_state": {"method": "r²SCAN+U", "program": "our DFT code", "energy_above_hull_meV_per_atom": 3, "magnetic_order": "ferromagnetic", "kind_of_order_is_decided_in_this_method": false}, "notes_on_the_results": {"notes": ["The remaining notes are on the crystal's structure and ground state.", "The magnetic order is undecided, since the lowest states are too close to rank with confidence.", "An order of the f orbitals shifts atoms by up to 0.02 Å, which is averaged out in the structure that is given.", "The ground state's Fermi level lies less than 0.1 eV above a gap of about 3.1 eV, with 3 electrons between them for every 29 atoms, and less than 0.1 eV below a gap of about 1.5 eV, with 1 hole between them for every 29 atoms. A functional without exact exchange, or a high symmetry, can spread out a carrier that the real crystal traps.", "The crystal comes out as a metal with its U, which suits insulators: a U favours moments, and an order of charges or orbitals that would open a gap can be missed."]}, "run_times": {"this_property": ["Our DFT code, r²SCAN+U single point with Bader charges (29 atoms, 384 k-points, spin-polarised): 38 min on 16 vCPUs (Intel Xeon)."]}}